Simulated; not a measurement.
{"formula": "CuBe2GaTe4", "space_group": "I-42m", "property": "dielectric response", "method": {"name": "r²SCAN perturbation theory for the field, and r²SCAN+rVV10 finite displacements for the vibrations, at 0 K", "program": "dft"}, "notes": ["In our tests on crystals that have gaps under 1.5 eV and no Pb or Bi, the electronic permittivity was up to 40% off.", "Our six compounds of Cu had electronic permittivities 15 to 38% too high.", "The indices and the reflectance, at normal incidence, hold well below the gap and above the vibrations, and the polarisability is by Clausius and Mossotti's relation. A single permittivity is a mean over directions, and the single index and the reflectance follow from the mean electronic permittivity. The principal indices are listed lowest first, and the birefringence is their spread.", "Tensors have x along a and y in the plane of a and b, and a Born tensor is that of the atom at its site's listed position, with a row for each direction of the field.", "The listed frequencies are harmonic, at Γ and transverse, with each degenerate set given once. Stability away from Γ wasn't calculated.", "The static permittivity is for a cell that keeps its shape, so it leaves out any part from a piezoelectric strain.", "The values leave out spin–orbit coupling.", "The remaining notes are on the crystal's structure and ground state.", "r²SCAN+rVV10 puts Cu's and Ag's filled d levels too high, so such a compound's gap is typically 0.6 to 1.1 eV too narrow, and can close.", "With spin–orbit coupling a gap in r²SCAN+rVV10 is usually too narrow, so it needn't be nearer the real one than the gap without."], "structure": {"cell": {"a": 5.818, "c": 11.63}, "sites": [["Cu", "2a", 0, 0, 0], ["Be", "4d", 0, 0.5, 0.25], ["Ga", "2b", 0, 0, 0.5], ["Te", "8i", 0.2443, 0.2443, 0.1332]], "relaxed_in": "r²SCAN+rVV10", "starting_structure": "a calculated one, made by putting other elements into a structure from the Materials Project or the Crystallography Open Database and relaxing it with the learned potential PET-OMat"}, "values": {"static_permittivity": 10.2, "electronic_permittivity": 8.66, "ionic_permittivity": 1.58, "refractive_index": 2.94, "principal_refractive_indices": [2.94, 2.945, 2.945], "birefringence": 0.005, "reflectance_below_the_gap": 0.243, "electronic_polarisability_Å3_per_formula_unit": 33.8, "static_permittivity_tensor": [[10.2, 0, 0], [0, 10.2, 0], [0, 0, 10.4]], "electronic_permittivity_tensor": [[8.68, 0, 0], [0, 8.68, 0], [0, 0, 8.64]], "born_charges_e": [{"site": "Cu", "mean": 0.57, "tensor": [[0.48, 0, 0], [0, 0.48, 0], [0, 0, 0.74]]}, {"site": "Be", "mean": 1.52, "tensor": [[1.58, -0.24, 0], [0.24, 1.58, 0], [0, 0, 1.39]]}, {"site": "Ga", "mean": 2.43, "tensor": [[2.33, 0, 0], [0, 2.33, 0], [0, 0, 2.63]]}, {"site": "Te", "mean": -1.51, "tensor": [[-1.49, 0.21, 0.26], [0.21, -1.49, 0.26], [0.05, 0.05, -1.54]]}], "infrared_active_frequencies_cm-1": [77, 90, 95, 174, 185, 212, 223, 415, 436, 469], "permittivity_that_each_adds": [0.04, 0.1, 0.03, 0.0, 0.13, 0.3, 0.18, 0.58, 0.03, 0.17], "other_optical_frequencies_cm-1": [116, 132, 146, 156, 374], "highest_polar_longitudinal_frequency_cm-1": 482}, "ground_state": {"method": "r²SCAN+rVV10", "program": "dft", "energy_above_hull_meV_per_atom": 18, "magnetic_order": "none"}, "notes_on_the_results": {"notes": ["Of the 1.58 that the ions add to the mean permittivity, 0.58 comes from the vibration at 415 cm⁻¹ (kinetic energy 94% Be), 0.30 from that at 212 cm⁻¹ (65% Ga and 34% Te) and 0.18 from that at 223 cm⁻¹ (60% Ga and 39% Te). The lowest vibration that adds 0.1 or more is at 185 cm⁻¹ (62% Cu and 31% Te), and adds 0.13. The polar vibrations' mean frequency, weighted by what each adds and taken over inverse squares, is 210 cm⁻¹. That leaves out those under 90 cm⁻¹, which together add only 0.04.", "The lowest optical vibration's kinetic energy is 76% Te and 16% Cu, and the highest one's 97% Be."], "on_the_method": {"known_error": "In our tests against measurements, in r²SCAN, electronic permittivities over 5, in transition metals' compounds, were typically 16% too high (12 crystals), and static ones under 20 in those compounds were 13% off (10, mostly measured at room temperature)."}}, "run_times": {"this_property": ["r²SCAN+rVV10 finite-difference Γ-point phonons with their ground state (8 atoms, 75 k-points): 27 s on 16 vCPUs (AMD EPYC).", "r²SCAN DFPT permittivity and Born charges with their ground state (8 atoms, 75 k-points, 7×7×7 k-mesh for the density and further k-points of its own for the field's response): 2.4 min on 4 vCPUs (AMD EPYC).", "Together these used 17 vCPU-minutes."]}}